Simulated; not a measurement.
{"fragment": "SiH3N(CH3)2", "formula": "SiC2H9N", "covered_by": "(Cp)*, 6 in the cell, or 3.6 a nm²", "abbreviations": {"Cp": "cyclopentadienyl, C5H5"}, "face": "tetragonal MoSi₂(112)", "about": "Part of a network of reactions for the thermal atomic layer deposition of MoSi2 on itself. The slab was cut from the crystal at rev-vdW-DF2's lattice (a = 3.215, c = 7.867 Å), and is 8.3 Å thick, with its lowest 57% of atoms held and Si outermost. In rev-vdW-DF2 it had the lowest surface energy of 19 endings of 9 low-index faces that aren't polar, each in its smallest cell, at chemical potentials midway between those of the film's equilibria with its two neighbouring solids. In rev-vdW-DF2's tests of this slab with Cl, CO and an adatom, a finer k-mesh than the energies' moved an energy of adsorption by up to 0.02 eV (1.8%), a wider cell (where the site was the same) by 0.03 eV (2.3%), and more held layers by 0.09 eV (7.4%), where the percentages are of those energies' mean size. Its outer atoms shift off their symmetric places, in patterns that lie within 0.02 eV a cell of one another. The film is taken to be this form of the crystal, though it may grow in another, or be amorphous.", "method": "Plane-wave PAW DFT in our DFT code. rev-vdW-DF2 made the structures and vibrations, from starts that learned potentials proposed, and r²SCAN+rVV10, optB88-vdW and RPBE are single points on those structures. optB88-vdW is close kin to rev-vdW-DF2, so their agreement shows little. RPBE has no dispersion, so it binds large fragments too weakly, to the slab and to each other. A star marks what is adsorbed. Energies are electronic, with no zero-point energy unless they say so. PET-MAD ran with D3 dispersion. The slab is Mo32Si80, with its lowest 64 atoms held, in a cell of 1.65 nm² by 30 Å, with a dipole correction. Its k-mesh is 2×2 shifted for structures and 2×2 shifted for energies, which are extrapolated from a Gaussian smearing of 0.2 eV. Each energy had a search for lower electronic states. rev-vdW-DF2's also tested for a magnet, and the other methods have spin only where it found one. In a bond or a structure the slab's atoms are marked (s) and the layer's (l), and z is from the slab's highest atom under the layer alone. Atoms count as bonded within 1.22 times the sum of their covalent radii plus 0.1 Å, and hollows of different stacking aren't told apart. Wavenumbers are with the slab held still, so by the reduced mass the stretch of a bond to one of its atoms is too low, by up to about half where that atom is much the lighter. The layer is held still too, so the stretch of a heavy atom's bond to one of its light atoms can be several times too low. The layer's copies are spectators, and whatever the equation names is added to them. Every structure has that same count, which stay whole on the slab but are arranged anew, and its energy is taken against the layer alone, as its own search arranged it, which needn't be the lowest way. What is added can squeeze the spectators into the rest of a small cell, which can cost more than on a wide face at this coverage. Only a metal atom that is added, bare or in a complex, may bond to spectators, and not if one of its ligands is their like. Any other bond to one counts as another species, and so as another step. Whether such a layer would form, or last at a process's temperature, isn't tested here.", "the_layer_alone_in_rev-vdW-DF2": {"copies_by_their_bonds": {"C to 1 Si": 6}}, "known_errors": ["Against 9 binding energies of H, O and small molecules on Ru, Rh and Ir, derived from measurements, the mean absolute error was 0.33 eV (29% of the mean size) in rev-vdW-DF2, 0.49 (43%) in r²SCAN+rVV10, 0.33 (29%) in optB88-vdW and 0.29 (25%) in RPBE. In rev-vdW-DF2, all of them were too strong. RPBE's error is mostly that of NH₃ and two alkanes, which it binds too weakly or not at all. In rev-vdW-DF2, 7 differences between them of over 0.2 eV (0.61 on average) were 25% off, and 100% had the right sign. So rev-vdW-DF2 missed our pass mark (0.2 eV and 25%, with differences under 50% off and 85% right in sign). Trends between faces are barely tested. No measured case had a halogen, a precursor or a large ligand, or was on Mo or a compound.", "That check is of clean faces. Among spectators only two values were checked, water's binding among O on Ru and CO's barrier to burning among O on Rh (with 0.44 of a layer, against the measured 0.5), and the mean absolute error was 0.18 eV (20% of the mean size) in rev-vdW-DF2, 0.33 (37%) in r²SCAN+rVV10, 0.18 (21%) in optB88-vdW and 0.27 (30%) in RPBE. These are too few for a pass.", "A lower arrangement may exist. A fragment that is no step's reactant has seldom had such a start.", "Of 161 random states and tops on covered faces, a search twice as long from another seed found one lower by over 0.1 eV for 29 (18%), by 1.12 eV at most, and only a higher one for 25. It found one for 1 of the 2 that had none.", "In 14 random cases with no spin in the narrower cells, VASP's r²SCAN+rVV10 gave the saddles' heights over their two ends within 0.008 eV of this program's on average (1.0% of their mean size), and 0.04 eV at worst."], "search": "The learned potential PET-MAD relaxed 56 starts, and then 32 changes to the lowest. The starts brought the free molecule down onto the layer or into a hole in it, or took its poses from the clean face, so a lower form may lie behind a barrier. Some were set aside, as one of the slab's atoms left its site (1 start); two spectators came within bonding distance (1 start). Another learned potential relaxed the lowest again. DFT relaxed 5 of the proposed structures.", "reaction": "SiH3N(CH3)2(g) → SiH3N(CH3)2*", "its_energy_eV": {"covered": {"rev-vdW-DF2": -0.39, "r²SCAN+rVV10": -0.44, "optB88-vdW": -0.55, "RPBE": 0.36, "range": "0.91 eV, 209% of their mean size (0.16 eV without RPBE)", "signs": "differ, but only by RPBE's"}, "clean": {"rev-vdW-DF2": -1.28, "r²SCAN+rVV10": -1.38, "optB88-vdW": -1.3, "RPBE": -0.22}}, "rise_from_the_clean_face_eV": {"rev-vdW-DF2": 0.89, "r²SCAN+rVV10": 0.94, "optB88-vdW": 0.76, "RPBE": 0.58, "range": "0.36 eV, 45% of their mean size (0.18 eV without RPBE)", "signs": "agree"}, "in_rev-vdW-DF2": {"bonded": "it lies clear of the slab", "bonded_on_the_clean_face": "N to 1 Si", "bonds_to_the_slab_Å": "none, and the nearest contact is 4.02 Å", "own_bonds_Å": {"C1–N5": 1.45, "N5–C6": 1.45, "N5–Si10": 1.73, "Si10–H11": 1.5, "Si10–H12": 1.49, "Si10–H13": 1.49}, "bader_charge_e": -0.0, "bader_charges_e": {"C1": 0.36, "N5": -1.45, "C6": 0.36, "Si10": 2.77}, "work_function_eV": {"the_layer_alone": 4.54, "with_it": 4.6}, "wavenumbers_cm-1": "36 42 46 61 85 90 172 195 234 276 281 362 650 667 701 888 944 952 997 1058 1086 1129 1181 1274 1395 1418 1420 1430 1448 1469 2110 2147 2158 2815 2871 2904 2912 3001 3006", "to_the_nearest_spectators_Å": ["H8–H(l) 2.33", "H3–H(l) 3.05", "C6–C(l) 3.56"], "structure_Å": "C1 0.00 0.00 5.41; H2 -0.60 0.69 6.01; H3 -0.41 0.01 4.38; H4 -0.14 -1.02 5.80; N5 1.40 0.38 5.45; C6 2.27 -0.52 4.73; H7 2.14 -1.56 5.08; H8 2.08 -0.52 3.63; H9 3.33 -0.25 4.88; Si10 1.93 1.95 5.95; H11 2.01 2.99 4.88; H12 0.97 2.42 6.98; H13 3.31 1.81 6.51; H(l) 0.82 -2.42 3.18; H(l) -3.31 0.90 4.07; C(l) 4.43 -2.54 2.75"}, "notes": ["Some of the clean face's values are from a cell of another width.", "SiH3N(CH3)2* is bound differently on the clean face (N to 1 Si), so the two faces' values are of unlike states."], "run_times": ["a search for a fragment's layers with the learned potential PET-MAD (212 atoms): 7,600 s on 16 vCPUs (AMD EPYC).", "anneals by molecular dynamics, and relaxations with a learned potential, and not DFT (172 atoms): 122 s on one shared H100.", "relaxations with a learned potential, and not DFT, 2 runs (172 to 185 atoms): 3 to 4 s each on one shared H100.", "rev-vdW-DF2 relaxation of a slab in our DFT code, 10 runs (172 to 185 atoms): 372 to 1,763 s each on 16 vCPUs (AMD EPYC, Intel Xeon).", "rev-vdW-DF2 single point on a slab in our DFT code, with a search for lower electronic states, 4 runs (172 to 185 atoms): 52 to 389 s each on 16 vCPUs (AMD EPYC).", "a search for a fragment's poses with the learned potential PET-MAD (125 atoms): 929 s on 16 vCPUs (AMD EPYC).", "a search for a fragment's poses among spectators with the learned potential PET-MAD (185 atoms): 1,171 s on 16 vCPUs (Intel Xeon).", "r²SCAN+rVV10 single point on a slab in our DFT code, with a search for lower electronic states, 2 runs (172 to 185 atoms): 218 to 578 s each on 16 vCPUs (Intel Xeon).", "optB88-vdW single point on a slab in our DFT code, with a search for lower electronic states, 2 runs (172 to 185 atoms): 52 to 80 s each on 16 vCPUs (AMD EPYC, Intel Xeon).", "RPBE single point on a slab in our DFT code, with a search for lower electronic states, 2 runs (172 to 185 atoms): 41 to 71 s each on 16 vCPUs (AMD EPYC, Intel Xeon).", "rev-vdW-DF2 force constants of an adsorbate by finite differences in our DFT code, 3 runs (185 atoms): 1,204 to 1,874 s each on 16 vCPUs (Intel Xeon)."]}